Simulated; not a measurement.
{"formula": "Sb4Te3Se3", "space_group": "Cm", "property": "Pockels effect", "method": {"name": "r²SCAN perturbation theory for χ⁽²⁾, the Raman tensors and the Born charges, and r²SCAN+rVV10 finite displacements for the vibrations at Γ, in a clamped cell at 0 K and at low optical frequency", "program": "The DFT code, with our own scripts for combining those by Veithen, Gonze and Ghosez's formula", "known_error": "The error of these figures isn't known, since our tests against measurement counted no such run."}, "notes": ["The remaining notes are on the crystal's structure and ground state.", "Without spin–orbit coupling, a narrow gap in r²SCAN+rVV10 of a compound of Sb, Te, Hg or Tl can be too wide as well as too narrow.", "With spin–orbit coupling a gap in r²SCAN+rVV10 is usually too narrow, so it needn't be nearer the real one than the gap without."], "caution": "Some of these results are doubtful; see the notes after them.", "values": {"largest_r_pm_per_V": null, "largest_n3r_pm_per_V": null, "largest_n3r_over_the_permittivity_along_the_field_pm_per_V": null}, "structure": {"cell": {"a": 20.249, "b": 4.159, "c": 7.199, "beta": 96.97}, "sites": [["Sb", "2a", 0, 0, 0], ["Sb", "2a", 0.18, 0, 0.3885], ["Sb", "2a", 0.4971, 0, 0.4998], ["Sb", "2a", 0.6774, 0, 0.8991], ["Te", "2a", 0.4119, 0, 0.807], ["Te", "2a", 0.7654, 0, 0.5897], ["Te", "2a", 0.9111, 0, 0.3008], ["Se", "2a", 0.0897, 0, 0.6987], ["Se", "2a", 0.253, 0, 0.088], ["Se", "2a", 0.5885, 0, 0.1969]], "relaxed_in": "r²SCAN+rVV10", "starting_structure": "a calculated one from the Materials Project"}, "ground_state": {"method": "r²SCAN+rVV10", "program": "dft", "energy_above_hull_meV_per_atom": 3, "magnetic_order": "none"}, "notes_on_the_results": {"notes": ["This run failed a check, so its figures are only in these notes, as calculated, and aren't given as values. In r²SCAN+rVV10 the gap is only 0.23 eV, under our limit of 0.3 eV, below which a response of third order may be far off. In r²SCAN+rVV10 the least direct gap is only 0.23 eV, under our limit of 0.7 eV, below which a response of third order depends strongly on the gap, and may not be converged. In r²SCAN+rVV10 the least direct gap is only 0.23 eV, under our limit of 0.3 eV, below which the response to a field may not be converged. The response to a field didn't converge with the k-points. The DFT code puts the error of ε∞ at 2.7.", "The electrons' response keeps r²SCAN's own gap, which is about 0.2 eV on its k-mesh, though a mesh can miss the band edges. The cell is clamped, as above its acoustic resonances, so the part that a piezoelectric strain adds is left out.", "r in pm/V, with its electrons' and its ions' parts in brackets, and x along a, y along b and z normal to both: r₅₃ = +13.0 (+11.6, +1.47), r₆₂ = +10.7 (+9.36, +1.32), r₁₁ = +10.7 (+7.20, +3.46), r₄₂ = +9.47 (+8.30, +1.17), r₂₃ = +7.53 (+7.71, −0.18), r₃₁ = +7.27 (+6.87, +0.40), and the other independent entries are smaller.", "The largest coefficient for any polarisation of the light and direction of the field is 19.7 pm/V, for light polarised at θ = 44° from z and φ = 180° from x, and a field at θ = 30° from z and φ = 180° from x. The clamped permittivity along that field is 127.", "Of that coefficient, taken as positive, the electrons give +16.9 pm/V and the ions +2.80. The ions' largest parts come from the vibrations at 72 cm⁻¹ (+7.99 pm/V, with its kinetic energy 47% on Sb, 33% on Te and 20% on Se), 90 cm⁻¹ (−3.18 pm/V, with 44% on Se, 32% on Te and 24% on Sb) and 73 cm⁻¹ (−2.68 pm/V, with 36% on Sb, 35% on Se and 29% on Te).", "The electrons' refractive index n at low frequency is 4.314 for light polarised at θ = 84° from z and φ = 0° from x; 5.703 along c; 5.748 along b (x lies along a, and z is normal to a and b). A field E changes the refractive index n by −n³rE/2.", "The product n³r reaches 2873 pm/V, for light polarised at θ = 28° from z and φ = 180° from x, and a field at θ = 30° from z and φ = 180° from x. There n is 5.436 and r is 17.9 pm/V, of which the electrons give +15.6 pm/V and the ions +2.29. The ions' largest parts come from the vibrations at 72 cm⁻¹ (+5.17 pm/V, with its kinetic energy 47% on Sb, 33% on Te and 20% on Se) and 90 cm⁻¹ (−2.61 pm/V, with 44% on Se, 32% on Te and 24% on Sb).", "The ratio of n³r to the clamped permittivity along the field reaches 59.6 pm/V, for light polarised at θ = 20° from z and φ = 180° from x, and a field at θ = 88° from z and φ = 180° from x. There n is 5.577, the clamped permittivity is 25.8, and r is 8.86 pm/V, of which the electrons give +8.12 pm/V and the ions +0.74. The ions' largest parts come from the vibrations at 72 cm⁻¹ (+0.72 pm/V, with its kinetic energy 47% on Sb, 33% on Te and 20% on Se) and 90 cm⁻¹ (−0.49 pm/V, with 44% on Se, 32% on Te and 24% on Sb).", "Spin–orbit coupling, which this response leaves out, closes the crystal's calculated gap, and if it closes the real one these values don't hold."]}, "run_times": {"this_property": ["r²SCAN DFPT Raman tensors and χ⁽²⁾ with their ground state (10 atoms, 36 k-points, 288-point k-mesh for the density and further k-points of its own for the field's response): 99 min on 16 vCPUs (AMD EPYC).", "r²SCAN+rVV10 finite-difference Γ-point phonons with their ground state (10 atoms, 144 k-points): 8.4 min on 16 vCPUs (Intel Xeon).", "r²SCAN DFPT permittivity and Born charges with their ground state (10 atoms, 144 k-points, 720-point k-mesh for the field's response in a reduced basis): 7.9 min on 16 vCPUs (AMD EPYC).", "r²SCAN DFPT permittivity and Born charges with their ground state (10 atoms, 540 k-points, 4,480-point k-mesh for the field's response in a reduced basis): 22 min on one H100 GPU.", "Together these used 31 vCPU-hours and 22 min of an H100."]}}